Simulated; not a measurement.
{"material": "amorphous La₆₇Hf₂₅Ta₈ oxide", "nominal_atomic_percent": {"Hf": 9.24, "La": 24.77, "O": 63.03, "Ta": 2.96}, "how_its_cells_were_made": "The learned potential PET-MAD-S 1.6 cooled 6 melts of about 101 atoms (starting temperature 3900 to 4500 K) at 86 to 99 K/ps, with its pressure corrected to DFT's, to 45% of their starting temperature, and then to 300 K in a few ps. VASP, in r²SCAN+rVV10 without spin, then relaxed each glass's atoms and volume at 0 K. Springs kept the hot anions from pairing. So fast a quench leaves more disorder than a real glass has, and the composition may really crystallise or unmix.", "cells": 6, "density": {"method": "The volume that VASP's r²SCAN+rVV10 gave after the learned potential's quench.", "known_error": "It was 4% from the measured density (root mean square) in 45 oxide glasses and dense films.", "g_per_cm3": 7.22}, "thermal_conductivity": {"method": "Calculated by the harmonic theory of Allen and Feldman, in r²SCAN+rVV10 without spin, by our plane-wave PAW DFT code. That relaxed each cell's atoms again at its volume, to 0.003 eV/Å, and found its force constants by perturbation theory, at 500 eV and Γ. They were interpolated to 4×4×4 wavevectors, with the long-ranged forces of the Born charges. A mode's diffusivity sums its couplings to the others by the heat flux, and we gave that sum's delta function a Gaussian's standard deviation of 0.85 to 0.9 meV, which is four spacings of the lower half of the modes. The modes have Bose–Einstein statistics, and the structure is frozen at every temperature. Anharmonicity, the long free paths of sound waves, any electrons' heat and a film's interfaces are left out.", "known_error": "It usually reads low, and it failed its check on films. For about 55 bulk oxide glasses at room temperature, it gave a median 0.8 of the measured value, and 0.65 to 1.1 for eight in ten. About a quarter of those were measured as diffusivities, which we multiplied by our own heat capacities. For 19 oxide and nitride films the median was 0.8 too, but that range was 0.5 to 1.6, and it predicted the changes between one laboratory's films no better than assuming none. In–Zn and In–Ga–Zn oxides read 0.45 to 0.75, and no oxide of Hf or Zr could be checked. Other temperatures are nearly unchecked, and the cold values can be much lower still, as Si₃N₄'s was at 100 K.", "numerical_tests": "In tests on three to fourteen oxide cells each, other k-points, a higher cutoff or HSE06 moved the value at 300 K by under 2%. Twice the atoms moved Al₂O₃'s by 2%, and SiO₂'s by −1 ± 8%. VASP's force constants, with our own sum, agreed within 3% in two cells.", "cautions": ["Some of these results are doubtful; see the notes after them."], "at_300_k_w_per_m_k": 0.75, "its_standard_error_over_the_cells": 0.008, "by_cell_at_300_k_w_per_m_k": {"1": 0.773, "2": 0.748, "3": 0.77, "4": 0.75, "5": 0.74, "6": 0.72}, "thermal_diffusivity_at_300_k_mm2_per_s": 0.337, "by_temperature_w_per_m_k": {"100 K": 0.421, "150 K": 0.556, "200 K": 0.648, "250 K": 0.709, "300 K": 0.75, "400 K": 0.799, "500 K": 0.825, "600 K": 0.84}, "notes_on_the_results": {"cautions": ["In cell 5, the Bragg reflections are near or over our limit for a glass, so there may be some crystalline order."]}}, "minimum_thermal_conductivity": {"method": "Cahill and Pohl's formula, for comparison, with the speeds of sound from Voigt's averages of VASP's r²SCAN+rVV10 elastic constants. For those a learned potential proposed how the ions follow a strain.", "known_error": "For about 75 oxides and nitrides, the value at 300 K was a median 1.0 times the measured one, and 0.7 to 1.6 for eight in ten. Such cells' Young's moduli average about a fifth under the measured ones, so the speeds are probably a tenth low.", "longitudinal_and_transverse_speeds_km_per_s": [4.53, 2.21], "at_300_k_w_per_m_k": 0.75, "at_high_temperature_w_per_m_k": 0.81}, "thermodynamics": {"method": "Our harmonic sums over the same r²SCAN+rVV10 modes of our DFT code, at constant volume.", "known_error": "They weren't checked against measurements. They leave out anharmonicity, expansion, the glass transition and the configurational entropy.", "heat_capacity_j_per_g_k": {"100 K": 0.151, "150 K": 0.213, "200 K": 0.257, "250 K": 0.287, "300 K": 0.308, "400 K": 0.334, "500 K": 0.347, "600 K": 0.356}, "vibrational_entropy_at_300_k_j_per_k_and_mole_of_atoms": 24.5, "zero_point_energy_mev_per_atom": 55.4}, "vibrations": {"method": "Our sums over the same harmonic r²SCAN+rVV10 modes and Allen–Feldman diffusivities of our DFT code, with the cells pooled. A participation ratio is 1 where all atoms share a mode's energy equally.", "known_error": "They weren't checked against measurements. In four cells of various glasses, VASP's wavenumbers agreed within about 5 cm⁻¹ (root mean square). So small a cell describes the lowest band poorly, and overstates a localised mode's participation ratio.", "columns": ["per cent of the modes", "their mean diffusivity in mm²/s", "per cent of the conductivity at 300 K", "their mean participation ratio at Γ", "per cent of the infrared intensity at Γ, by the Born charges of every cell"], "by_wavenumber_per_cm": {"0 to 50": [3.2, 0.691, 7.9, 0.23, 0.4], "50 to 100": [11.3, 0.459, 18.6, 0.27, 1.7], "100 to 150": [12.4, 0.389, 16.9, 0.3, 4.1], "150 to 200": [10.7, 0.309, 11.3, 0.37, 6.8], "200 to 250": [9.3, 0.237, 7.2, 0.38, 11.1], "250 to 300": [8.7, 0.282, 7.7, 0.34, 25.2], "300 to 350": [8.4, 0.311, 7.7, 0.33, 17.8], "350 to 400": [7.4, 0.299, 6.2, 0.32, 9.5], "400 to 450": [6.2, 0.28, 4.5, 0.3, 5.7], "450 to 500": [5.9, 0.307, 4.3, 0.28, 5.5], "500 to 550": [5.3, 0.292, 3.4, 0.28, 4.5], "550 to 600": [4.0, 0.29, 2.3, 0.24, 3.3], "600 to 650": [2.5, 0.262, 1.2, 0.17, 2.0], "650 to 700": [2.3, 0.138, 0.5, 0.13, 1.5], "700 to 750": [1.2, 0.055, 0.1, 0.08, 0.4], "750 to 800": [0.9, 0.011, 0.0, 0.05, 0.4], "800 to 850": [0.3, 0.004, 0.0, 0.03, 0.1]}}, "dielectric_response": {"method": "Perturbation theory in r²SCAN+rVV10 by our DFT code, on a shifted 2×2×2 mesh, with the ions' part from the harmonic modes at Γ. One soft mode can dominate that part in a cell, so these are medians over every cell.", "known_error": "These weren't themselves checked against measurements. In 356 oxide cells both constants were a median 2% above those of a method in VASP, whose static constant erred by about 25% against measured oxides. That one was 1.6 to 1.8 times too high for five of nine films with much La or Zr, and only 0.4 to 0.6 of the four highest measured constants, those of Nb₂O₅, SrTa₂O₆, LaLuO₃ and a bismuth borate.", "electronic_dielectric_constant": 4.32, "static_dielectric_constant": 26.0, "mean_born_charges_e": {"Hf": 4.76, "La": 4.17, "O": -2.6, "Ta": 5.7}}, "run_times": ["r²SCAN+rVV10 relaxation, perturbation theory with a field and Allen–Feldman sums in our DFT code, 6 runs (100 to 103 atoms): 790 to 918 s each on 16 vCPUs (AMD EPYC)."]}